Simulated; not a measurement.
{"formula": "RuRh3Ga4", "space_group": "P4/mmm", "property": "Mössbauer parameters", "of": {"nucleus": "99Ru"}, "method": {"name": "r²SCAN", "program": "dft", "known_error": "In our tests its isomer shifts missed 11 measured ones by 0.06 mm/s on average, of a range of 1.9."}, "notes": ["The parameters are for atoms at rest. Velocities are for the γ ray of 89.4 keV. The coupling is eQVzz, for the excited level's tabulated quadrupole moment Q of +231 mb (Stone, IAEA, INDC(NDS)-0833, 2021).", "The isomer shift is against Ru metal, from the density at the nucleus by a straight line that is fitted to the measured shifts of 11 sites. Four of those are complex ions, which we calculated in salts of our own choice. We haven't compared this nucleus's calculated couplings with measured ones."], "structure": {"cell": {"a": 4.239, "c": 5.999}, "sites": [["Ru", "1a", 0, 0, 0], ["Rh", "1b", 0, 0, 0.5], ["Rh", "1c", 0.5, 0.5, 0], ["Rh", "1d", 0.5, 0.5, 0.5], ["Ga", "4i", 0, 0.5, 0.247]], "relaxed_in": "r²SCAN", "starting_structure": "a calculated one from the Alexandria database"}, "values": {"sites": {"Ru": {"isomer_shift_mm_per_s": -0.65, "quadrupole_coupling_mm_per_s": 0.0, "Vzz_1e21_V_per_m2": -0.059, "asymmetry": 0, "Vzz_axis": "along c"}}}, "ground_state": {"method": "r²SCAN", "program": "dft", "energy_above_hull_meV_per_atom": 0, "magnetic_order": "none"}, "notes_on_the_results": {"notes": ["By Löwdin's projections, Ru's d orbitals hold 7.60 electrons, and dxy + dx²−y² − (dxz + dyz)/2 − dz² is 0.00, with z along the axis of Vzz. These counts move charge from anions to cations, so they compare only between sites with like neighbours, and to about 0.03 electron. A positive imbalance makes Vzz more positive, but uneven p orbitals, which aren't counted, often outweigh it."]}, "run_times": {"this_property": ["r²SCAN single point with electric field gradients (8 atoms, 3,528 k-points): 12 s on 16 vCPUs (AMD EPYC).", "r²SCAN single point with electric field gradients (8 atoms, 1,694 k-points): 23 s on 4 vCPUs (AMD EPYC).", "r²SCAN single point (8 atoms, 810 k-points): 26 s on 4 vCPUs (AMD EPYC).", "Together these used 6.5 vCPU-minutes."]}}